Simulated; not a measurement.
{"formula": "CsN3S2O4", "space_group": "P2_1/c", "property": "electric field gradients and quadrupole couplings", "method": {"name": "r²SCAN", "program": "dft", "known_error": "In our tests on 74 crystals, 83 quadrupole couplings of various elements lay typically 10% from the measured ones, and within 25% four times in five, though small ones can be far off."}, "notes": ["The gradients are for atoms at rest. Vzz is the tensor's principal value of largest size. A coupling is the size of eQVzz/h, for the isotope's tabulated quadrupole moment Q (Stone, IAEA, INDC(NDS)-0833, 2021). A site's number counts its element's sites in the structure's order.", "The remaining notes are on the crystal's structure and ground state.", "r²SCAN makes azides too stable beside N₂. So an azide can seem stable though the real one would release energy by giving off N₂.", "The gap in r²SCAN is typically 20 to 30% too narrow, by our tests."], "caution": "Some of these results are doubtful; see the notes after them.", "structure": {"cell": {"a": 9.128, "b": 10.517, "c": 8.181, "beta": 109.49}, "sites": [["Cs", "4e", 0.2015, 0.0819, 0.3999], ["N", "4e", 0.0495, 0.7166, 0.9218], ["N", "4e", 0.1407, 0.7216, 0.5203], ["N", "4e", 0.2371, 0.6545, 0.6191], ["S", "4e", 0.2802, 0.0037, 0.9373], ["S", "4e", 0.4561, 0.7286, 0.2338], ["O", "4e", 0.1678, 0.5411, 0.2752], ["O", "4e", 0.228, 0.1109, 0.0165], ["O", "4e", 0.4356, 0.6363, 0.0946], ["O", "4e", 0.432, 0.1713, 0.7616]], "relaxed_in": "r²SCAN", "starting_structure": "a measured one from the Crystallography Open Database"}, "values": {"sites": {"Cs": {"Vzz_1e21_V_per_m2": -3.21, "asymmetry": 0.8, "isotope": "133Cs", "quadrupole_coupling_size_MHz": 0.266, "highest_NQR_line_MHz": 0.053}, "N1": {"Vzz_1e21_V_per_m2": -1.62, "asymmetry": 0.77, "Vzz_axis": "at 76° to its shortest bond (to N)", "isotope": "14N", "quadrupole_coupling_size_MHz": 0.803, "highest_NQR_line_MHz": 0.757}, "N2": {"Vzz_1e21_V_per_m2": -0.7, "asymmetry": 0.55, "Vzz_axis": "towards a neighbouring N", "isotope": "14N", "quadrupole_coupling_size_MHz": 0.344, "highest_NQR_line_MHz": 0.305}, "N3": {"Vzz_1e21_V_per_m2": 5.23, "asymmetry": 0.73, "Vzz_axis": "towards a neighbouring N", "isotope": "14N", "quadrupole_coupling_size_MHz": 2.58, "highest_NQR_line_MHz": 2.41}, "S1": {"Vzz_1e21_V_per_m2": -17.4, "asymmetry": 0.6, "isotope": "33S", "quadrupole_coupling_size_MHz": 29.2, "highest_NQR_line_MHz": 15.4}, "S2": {"Vzz_1e21_V_per_m2": -17.6, "asymmetry": 0.6, "isotope": "33S", "quadrupole_coupling_size_MHz": 29.5, "highest_NQR_line_MHz": 15.6}, "O1": {"Vzz_1e21_V_per_m2": -9.66, "asymmetry": 0.5, "isotope": "17O", "quadrupole_coupling_size_MHz": 5.98, "highest_NQR_line_MHz": 1.72}, "O2": {"Vzz_1e21_V_per_m2": -9.03, "asymmetry": 0.64, "isotope": "17O", "quadrupole_coupling_size_MHz": 5.59, "highest_NQR_line_MHz": 1.57}, "O3": {"Vzz_1e21_V_per_m2": -9.49, "asymmetry": 0.59, "isotope": "17O", "quadrupole_coupling_size_MHz": 5.87, "highest_NQR_line_MHz": 1.66}, "O4": {"Vzz_1e21_V_per_m2": -9.03, "asymmetry": 0.75, "isotope": "17O", "quadrupole_coupling_size_MHz": 5.59, "highest_NQR_line_MHz": 1.54}}}, "ground_state": {"method": "r²SCAN", "program": "dft", "energy_above_hull_meV_per_atom": 306, "magnetic_order": "none"}, "notes_on_the_results": {"notes": ["By Löwdin's projections, N1's p orbital along the axis of Vzz holds 1.23 electrons, and the two across it 1.18 each on average; N2's p orbital along the axis of Vzz holds 1.11 electrons, and the two across it 1.20 each on average; N3's p orbital along the axis of Vzz holds 1.13 electrons, and the two across it 1.34 each on average. These counts move charge from anions to cations, so they compare only between sites with like neighbours, and to about 0.03 electron. In our tests such counts followed large changes of a gradient, but not always those of about 10%.", "Where the asymmetry is near 1, Vzz's sign and axis say little."]}, "run_times": {"this_property": ["r²SCAN single point with electric field gradients (40 atoms, 60 k-points): 22 s on 16 vCPUs (AMD EPYC).", "r²SCAN single point (40 atoms, 60 k-points): 32 s on 16 vCPUs (AMD EPYC).", "Together these used 14 vCPU-minutes."]}}